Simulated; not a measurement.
{"material": "amorphous SiO₂/largely crystalline HfO₂ with an oxide layer of 75% Ag and 25% Sr", "family": "dipole layers between amorphous silica and largely crystalline hafnia", "design": {"dopant": "Ag", "codopant": "Sr", "share": 25}, "added_cations_1e14_per_cm2": {"Ag": 5.44, "Sr": 1.81}, "method": "Learned potentials made this structure. NEP89 quenched the two films, and PET-MAD relaxed them, and then, with every mass set to 25 u, melted the middle of the stack at 5000 K, held it at 3200 K for 4.5 ps, cooled it to 1400 K in 9 ps and then to 100 K, and relaxed it. r²SCAN at 500 eV (PAW, Γ point, dipole correction) then relaxed it for up to 12 steps, towards 0.12 eV/Å. Atoms tagged 0 stayed where the potentials put them, and those tagged 2 moved as one body. The undoped stacks' and crystalline oxides' values were calculated beforehand in the DFT code, with the same PAW files. A threshold shift is the vacuum step of a blank, which is the same stack with a layer of HfO₂, less this stack's.", "check_against_measurements": "This method missed its check: for six elements, differences between mean shifts were 0.32 V off, where 0.25 was allowed and predicting no change gives 0.44. That supports a large change's direction, and not its size. The other quantities are unchecked. No measured shift was compared for Ag. Measured with Sr alone, in other stacks: the most negative of five caps of unknown dose (Kirsch et al., Applied Physics Letters, 2008), whose shifts were 0.25 to 0.6 V in size (Sivasubramani et al., VLSI Symposium 2007).", "limits": "There is no silicon channel, gate metal or fixed charge, and the layer was put at the interface by hand. The potentials have no explicit long-range electrostatics. PET-MAD's energies favour large dipoles more than r²SCAN's do, so it probably exaggerates differences between layers. The slab's free faces can set its gap. The melt's height is fixed by an assumed volume for each oxide, which the added thickness mostly repeats.", "note": "This is one small glass. Its step scatters from glass to glass by 0.6 to 1.2 V, depending on the layer, so only the mean of many is a prediction. A state's shares are as the DFT code divides it among the atoms, and another division would give other shares.", "zero_of_the_shifts": "The blank only adds HfO₂ to HfO₂, which should shift nothing, yet its vacuum step lies 0.26 ± 0.05 V from that of the stack with no layer, for an unknown cause. So the zero of these shifts is unsure by about that much, and those from the blank were mostly more negative than the measured ones.", "threshold_shift_of_all_cells_V": {"mean": -1.051, "standard_error": 0.075, "cells": 123, "mean_from_the_stack_with_no_layer": -0.787}, "r2SCAN": {"vacuum_step_hafnia_less_silica_eV": 0.041, "slab_gap_eV": 1.789, "highest_filled_state_shares": {"Si": 0.0, "O": 0.55, "Hf": 0.03, "Ag": 0.41, "Sr": 0.01}, "lowest_empty_state_shares": {"Si": 0.05, "O": 0.38, "Hf": 0.0, "Ag": 0.56, "Sr": 0.01}, "threshold_shift_V": -1.514, "largest_force_left_eV_per_angstrom": 0.066, "dopants": {"Ag": {"effective_coordination_number": 2.45, "oxygen_bond_angstrom": 2.189, "share_of_its_oxygens_on_Si": 0.54, "share_of_its_oxygens_on_Hf": 0.46}, "Sr": {"effective_coordination_number": 4.81, "oxygen_bond_angstrom": 2.501, "share_of_its_oxygens_on_Si": 0.36, "share_of_its_oxygens_on_Hf": 0.82}}, "Si_O_Si_bridges": 45, "oxygens_on_one_Si": 6, "O_O_bonds": 0}, "structure_from_the_learned_potentials": {"cell_angstrom": [10.5, 10.5, 29.0], "elements": "Si Si O O O O O Si O O Si O O O Si O O O Si O O Si Si O O O O Si O O O O Si O Si O Si O Si O O O O O Si O Si Si Si O O Si Si O O O O O O Si O O O O O Si O Si Si O Si O O O O Hf O Hf Hf Hf O O O O O O Hf Hf Hf O O O Hf Hf Hf O O O O O Hf O O O O Hf Hf O O Hf O Hf O O O Hf Hf O O O Hf Hf O O Hf O Hf Hf O Hf O Hf O O O O O O O O O O O O Ag O Ag O Sr O Ag Ag Ag Sr Ag O O", "tags": "0001110101000000110010010001101100011110110111111000000001011011000101102221221221121121121221121121222211112222121212121211112221221111111122221111111111111", "positions_angstrom": [[7.484, 8.54, 6.424], [7.099, 0.85, 6.412], [1.597, 6.34, 6.081], [5.448, 0.728, 12.416], [5.466, 4.492, 12.283], [8.185, 9.016, 11.473], [4.735, 9.194, 9.09], [1.685, 7.886, 11.351], [6.748, 2.186, 5.546], [10.091, 0.589, 11.381], [2.865, 2.581, 6.549], [6.34, 3.605, 7.656], [8.898, 7.745, 6.47], [1.711, 3.65, 6.112], [1.023, 4.974, 6.723], [5.766, 0.5, 7.312], [3.092, 5.206, 12.996], [8.098, 4.505, 12.057], [5.43, 6.338, 6.187], [4.28, 2.982, 5.909], [6.702, 2.532, 10.976], [6.027, 9.98, 8.562], [9.657, 0.68, 8.242], [10.337, 3.088, 11.571], [5.428, 6.012, 7.802], [2.886, 7.628, 8.038], [1.308, 4.886, 8.325], [3.892, 4.077, 12.176], [1.667, 6.495, 10.483], [9.919, 5.189, 6.531], [6.581, 0.211, 9.907], [10.355, 5.176, 13.156], [6.574, 5.019, 8.439], [10.076, 2.051, 9.037], [5.82, 3.424, 6.116], [3.43, 3.858, 10.615], [5.766, 1.207, 10.892], [5.307, 1.695, 14.934], [3.219, 6.683, 13.769], [6.456, 7.503, 5.758], [1.787, 1.814, 10.375], [9.914, 5.298, 10.381], [7.07, 8.876, 7.972], [4.728, 7.312, 13.787], [6.719, 4.08, 11.37], [6.549, 4.993, 10.028], [9.724, 4.551, 11.84], [4.436, 1.363, 13.607], [9.555, 9.624, 10.888], [3.097, 2.569, 8.148], [2.08, 8.963, 5.952], [1.762, 10.338, 6.783], [2.645, 7.499, 6.434], [8.332, 1.097, 7.432], [2.472, 10.2, 8.226], [7.482, 9.965, 5.612], [10.321, 6.966, 8.482], [2.679, 8.83, 10.491], [4.007, 6.961, 5.744], [0.619, 5.886, 9.435], [3.319, 0.286, 13.979], [2.395, 1.121, 6.028], [9.468, 9.917, 9.262], [4.375, 1.496, 10.131], [0.201, 0.15, 7.112], [9.241, 6.435, 7.361], [7.943, 5.784, 8.052], [0.187, 1.874, 10.583], [3.154, 8.936, 8.96], [0.212, 8.534, 11.299], [3.134, 2.463, 9.769], [5.884, 4.93, 5.46], [5.622, 4.21, 21.524], [5.624, 7.711, 21.517], [8.15, 0.717, 21.718], [0.182, 7.681, 19.382], [8.147, 7.715, 21.715], [4.366, 0.71, 23.101], [2.199, 0.687, 15.663], [9.615, 4.213, 23.113], [2.896, 7.707, 21.708], [4.348, 9.573, 19.423], [3.561, 9.73, 16.447], [0.375, 0.723, 21.52], [1.452, 7.708, 17.751], [1.661, 5.927, 19.814], [4.367, 4.208, 23.107], [5.542, 0.697, 19.436], [2.824, 9.154, 18.163], [5.655, 2.462, 23.481], [6.682, 0.535, 17.795], [0.371, 4.211, 21.53], [9.616, 7.714, 23.102], [4.713, 2.83, 16.743], [8.187, 9.473, 18.02], [3.216, 2.456, 23.536], [1.632, 9.421, 19.889], [9.243, 7.656, 17.889], [0.407, 9.465, 23.464], [3.934, 7.291, 18.317], [1.784, 9.461, 21.997], [0.373, 7.709, 21.519], [2.9, 0.714, 21.711], [3.217, 9.458, 23.522], [9.594, 5.993, 19.688], [8.092, 6.059, 18.183], [7.853, 2.423, 18.142], [4.334, 1.892, 18.422], [8.466, 5.969, 23.535], [9.619, 0.715, 23.105], [5.626, 0.721, 21.522], [1.78, 2.461, 22.01], [1.146, 4.704, 17.431], [5.655, 9.462, 23.469], [2.892, 2.472, 15.891], [7.032, 5.963, 22.006], [0.417, 0.607, 19.312], [8.147, 4.214, 21.727], [3.698, 2.683, 12.957], [3.217, 5.964, 23.533], [2.628, 6.02, 17.304], [7.034, 9.465, 22.005], [8.158, 9.598, 16.053], [0.624, 1.486, 14.815], [5.572, 7.821, 19.381], [6.889, 2.309, 19.867], [4.364, 7.708, 23.096], [1.779, 5.958, 22.009], [8.468, 9.464, 23.533], [0.37, 4.393, 19.303], [0.406, 5.965, 23.481], [7.031, 2.465, 22.012], [1.11, 2.504, 19.772], [9.66, 9.464, 19.524], [6.698, 7.973, 17.77], [7.71, 5.771, 16.267], [4.117, 4.648, 17.339], [2.668, 6.335, 15.272], [1.514, 0.256, 17.646], [6.871, 9.466, 19.887], [8.468, 2.463, 23.54], [5.655, 5.962, 23.473], [0.407, 2.46, 23.484], [2.896, 4.21, 21.724], [6.165, 6.439, 15.088], [9.003, 4.044, 18.344], [4.726, 4.364, 19.492], [2.236, 7.634, 12.848], [1.168, 3.835, 14.874], [9.303, 1.036, 18.167], [6.394, 8.202, 12.534], [9.549, 0.322, 15.288], [8.973, 5.617, 14.687], [5.822, 9.755, 15.647], [7.991, 7.137, 10.346], [6.717, 6.109, 19.725], [6.645, 3.223, 16.872]]}, "structure_after_r2SCAN": {"cell_angstrom": [10.5, 10.5, 29.0], "elements": "Si Si O O O O O Si O O Si O O O Si O O O Si O O Si Si O O O O Si O O O O Si O Si O Si O Si O O O O O Si O Si Si Si O O Si Si O O O O O O Si O O O O O Si O Si Si O Si O O O O Hf O Hf Hf Hf O O O O O O Hf Hf Hf O O O Hf Hf Hf O O O O O Hf O O O O Hf Hf O O Hf O Hf O O O Hf Hf O O O Hf Hf O O Hf O Hf Hf O Hf O Hf O O O O O O O O O O O O Ag O Ag O Sr O Ag Ag Ag Sr Ag O O", "tags": "0001110101000000110010010001101100011110110111111000000001011011000101102221221221121121121221121121222211112222121212121211112221221111111122221111111111111", "positions_angstrom": [[7.484, 8.54, 6.424], [7.099, 0.85, 6.412], [1.597, 6.34, 6.081], [5.431, 0.61, 12.289], [5.492, 4.536, 12.253], [8.17, 9.049, 11.453], [4.735, 9.194, 9.09], [1.644, 7.884, 11.326], [6.748, 2.186, 5.546], [10.108, 0.6, 11.355], [2.865, 2.581, 6.549], [6.34, 3.605, 7.656], [8.898, 7.745, 6.47], [1.711, 3.65, 6.112], [1.023, 4.974, 6.723], [5.766, 0.5, 7.312], [3.084, 5.228, 12.852], [8.135, 4.465, 12.036], [5.43, 6.338, 6.187], [4.28, 2.982, 5.909], [6.71, 2.524, 10.983], [6.027, 9.98, 8.562], [9.657, 0.68, 8.242], [10.398, 3.118, 11.553], [5.428, 6.012, 7.802], [2.886, 7.628, 8.038], [1.308, 4.886, 8.325], [3.924, 4.119, 12.064], [1.627, 6.482, 10.477], [9.919, 5.189, 6.531], [6.636, 0.225, 9.856], [10.427, 5.365, 12.94], [6.574, 5.019, 8.439], [10.076, 2.051, 9.037], [5.82, 3.424, 6.116], [3.495, 3.916, 10.49], [5.792, 1.196, 10.833], [5.188, 1.564, 14.709], [3.181, 6.686, 13.673], [6.456, 7.503, 5.758], [1.822, 1.835, 10.365], [9.857, 5.245, 10.262], [7.07, 8.876, 7.972], [4.676, 7.333, 13.635], [6.743, 4.072, 11.367], [6.58, 4.978, 10.02], [9.744, 4.571, 11.76], [4.337, 1.289, 13.37], [9.543, 9.644, 10.872], [3.097, 2.569, 8.148], [2.08, 8.963, 5.952], [1.762, 10.338, 6.783], [2.645, 7.499, 6.434], [8.332, 1.097, 7.432], [2.472, 10.2, 8.226], [7.482, 9.965, 5.612], [10.321, 6.966, 8.482], [2.652, 8.814, 10.47], [4.007, 6.961, 5.744], [0.606, 5.876, 9.418], [3.116, 0.293, 13.566], [2.395, 1.121, 6.028], [9.461, 9.918, 9.246], [4.419, 1.508, 10.049], [0.201, 0.15, 7.112], [9.241, 6.435, 7.361], [7.943, 5.784, 8.052], [0.221, 1.885, 10.578], [3.154, 8.936, 8.96], [0.175, 8.528, 11.244], [3.168, 2.478, 9.754], [5.884, 4.93, 5.46], [5.617, 4.236, 21.098], [5.619, 7.737, 21.091], [8.145, 0.743, 21.292], [0.141, 7.737, 18.968], [8.142, 7.741, 21.289], [4.36, 0.736, 22.675], [2.049, 0.704, 15.276], [9.61, 4.239, 22.687], [2.89, 7.733, 21.282], [4.329, 9.595, 19.001], [3.478, 9.756, 16.02], [0.37, 0.749, 21.094], [1.404, 7.748, 17.354], [1.686, 5.9, 19.312], [4.362, 4.234, 22.681], [5.54, 0.697, 19.026], [2.796, 9.18, 17.744], [5.65, 2.488, 23.055], [6.655, 0.547, 17.358], [0.366, 4.236, 21.104], [9.611, 7.74, 22.676], [4.612, 2.799, 16.411], [8.169, 9.492, 17.585], [3.211, 2.482, 23.11], [1.597, 9.453, 19.465], [9.192, 7.665, 17.499], [0.402, 9.491, 23.038], [3.908, 7.326, 17.945], [1.779, 9.487, 21.571], [0.368, 7.735, 21.093], [2.894, 0.739, 21.285], [3.212, 9.484, 23.096], [9.597, 6.02, 19.309], [8.089, 6.039, 17.844], [7.791, 2.424, 17.683], [4.254, 1.836, 18.061], [8.461, 5.994, 23.109], [9.614, 0.74, 22.678], [5.621, 0.746, 21.096], [1.775, 2.486, 21.584], [1.028, 4.654, 17.054], [5.65, 9.487, 23.043], [2.808, 2.462, 15.528], [7.027, 5.989, 21.58], [0.371, 0.636, 18.891], [8.142, 4.24, 21.301], [3.743, 2.675, 12.722], [3.212, 5.989, 23.106], [2.539, 5.981, 17.188], [7.029, 9.491, 21.579], [8.134, 9.545, 15.606], [0.509, 1.598, 14.454], [5.552, 7.862, 18.966], [6.873, 2.33, 19.426], [4.359, 7.734, 22.67], [1.774, 5.984, 21.583], [8.463, 9.49, 23.107], [0.291, 4.366, 18.909], [0.401, 5.991, 23.055], [7.026, 2.49, 21.586], [1.075, 2.514, 19.355], [9.618, 9.497, 19.105], [6.63, 8.04, 17.333], [7.705, 5.744, 15.944], [4.026, 4.618, 17.027], [2.62, 6.304, 15.132], [1.445, 0.264, 17.236], [6.864, 9.493, 19.46], [8.463, 2.489, 23.114], [5.65, 5.988, 23.047], [0.402, 2.486, 23.058], [2.891, 4.235, 21.298], [6.136, 6.385, 14.827], [8.931, 4.044, 17.988], [4.781, 4.394, 19.083], [2.174, 7.654, 12.816], [1.116, 3.926, 14.665], [9.269, 1.06, 17.728], [6.437, 8.131, 12.475], [9.504, 0.296, 14.834], [9.042, 5.946, 14.426], [5.764, 9.667, 15.326], [8.101, 7.094, 10.425], [6.702, 6.149, 19.324], [6.544, 3.246, 16.467]]}, "run_times": ["melt and quench of 2 cells with the learned potential PET-MAD, 64 runs (157 atoms): 2,708 to 5,599 s each on 4 vCPUs (AMD EPYC, Intel Xeon).", "r²SCAN relaxation, 125 runs (157 atoms): 108 to 845 s each on 16 vCPUs (AMD EPYC, Intel Xeon).", "HSE06 single point, 4 runs (157 atoms): 424 to 968 s each on 16 vCPUs (AMD EPYC, Intel Xeon)."]}